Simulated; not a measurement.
{"formula": "La2OSeF2", "space_group": "P6_3/m", "property": "large polarons", "method": {"name": "r²SCAN, by Fröhlich's model and Feynman's solution of it, from the band masses, the Born charges and the vibrations at Γ", "program": "dft", "known_error": "In our tests on six simple semiconductors and halides, the electrons' coupling lay within 20% of the value that follows from measurements in five (listed by Devreese, arXiv:cond-mat/0004497) and was half of it in CuCl (whose measured phonon we took from memory), and holes, edges of d or f bands and compounds of Pb, Bi or Po weren't tested."}, "notes": ["Spin–orbit coupling is left out. Where an edge is made of the levels of Se, other than s levels, it can change that carrier's mass severalfold, and the other values change with the mass.", "Masses are in electron masses, at the polar phonons' energy from each band edge, and α is the Fröhlich coupling. The model leaves out short-range forces, which can trap a carrier whatever its α.", "The remaining notes are on the crystal's structure and ground state.", "The gap in r²SCAN is typically 20 to 30% too narrow, by our tests."], "structure": {"cell": {"a": 14.088, "c": 3.992}, "sites": [["La", "6h", 0.0536, 0.2894, 0.25], ["La", "6h", 0.1195, 0.6035, 0.25], ["O", "6h", 0.4286, 0.0156, 0.25], ["Se", "6h", 0.4852, 0.282, 0.25], ["F", "6h", 0.068, 0.752, 0.25], ["F", "6h", 0.2114, 0.1098, 0.25]], "relaxed_in": "r²SCAN", "starting_structure": "a calculated one from the Open Quantum Materials Database"}, "values": {"electron_frohlich_coupling": 2.88, "electron_polaron_binding_meV": 131, "electron_polaron_mass_m_e": 1.8, "hole_frohlich_coupling": 3.31, "hole_polaron_binding_meV": 152, "hole_polaron_mass_m_e": null, "mean_longitudinal_polar_phonon_meV": 44}, "ground_state": {"method": "r²SCAN", "program": "dft", "energy_above_hull_meV_per_atom": 0, "magnetic_order": "none"}, "notes_on_the_results": {"notes": ["ε∞ is 4.42 and ε₀ is 15.5, and 1/ε∞ − 1/ε₀, as a mean over directions, is 0.162. The longitudinal polar modes that screen most lie between 19 and 60 meV. One mean stands for them only roughly.", "Electrons, at Γ: the conductivity mass is 0.88, and α uses ⟨√m⟩² = 0.96. Summed over the polar modes, α is 2.88, and with a mean phonon of 44 meV the length √(ħ/2mω) is 9.5 Å. The polaron is bound by 131 meV, and its mass is 1.8. With the band's anisotropy, the coupling adds to the polaron's mass, to first order, as α = 3.37 would in a round band. By direction and band, the masses run from about 0.42 to 1.7 or more, so one mass stands for them only roughly.", "Holes, at Γ: the conductivity mass is 1.5, and α uses ⟨√m⟩² = 1.3. Summed over the polar modes, α is 3.31, and with a mean phonon of 44 meV the length √(ħ/2mω) is 8.3 Å. The polaron is bound by 152 meV, and its mass is 4.0. With the band's anisotropy, the coupling adds to the polaron's mass, to first order, as α = 4.60 would in a round band. By direction and band, the masses run from about 0.30 to 3.5 or more, so one mass stands for them only roughly. The band is no ellipsoid, and by a rough estimate its warping could change the polaron's mass by over a fifth. So the polaron's mass counts as no value.", "Each band within 0.12 eV of an edge is calculated out to 0.4 Å⁻¹ from it, and interpolated smoothly between the calculated directions. The conductivity mass is from the carriers' mean squared speed in those bands, by Boltzmann's weights. Their kT is set to two fifths of the phonons' energy, so that a parabolic band's current would be carried at that energy.", "For the coupling and the range of masses, a band is taken as a parabola in each direction, which understates α and the polaron's mass where it flattens further out. Where it doesn't reach the phonons' energy, the parabola is fitted where it comes nearest to that, and is rough. In the coupling, a split-off band counts by its Boltzmann factor at 300 K, or is left out if it's over 0.04 eV away and flat in some direction. A polaron's mass is the conductivity mass times the factor that Feynman's whole solution gives for the ellipsoid that best fits its band."]}, "run_times": {"this_property": ["r²SCAN DFPT Γ-point phonons, permittivity and Born charges with their ground state (36 atoms, 28 k-points, further k-points of its own for the field's response): 5.6 min on 16 vCPUs (Intel Xeon).", "r²SCAN single point with band energies (36 atoms, 24 k-points, bands at 49 k-points): 46 s on 16 vCPUs (Intel Xeon).", "Together these used 1.7 vCPU-hours."]}}